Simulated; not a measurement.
{"formula": "SrNi2Sn2", "space_group": "P4/nmm", "property": "optical response and colour of a metal", "method": {"name": "r²SCAN", "program": "dft", "known_error": "In our tests on 21 metals, its reflectance near 633 nm missed the measured one by 4 percentage points in the median, but by 19 to 28 in copper, TiN and AuAl₂, and in an earlier test by 38 in VN."}, "notes": ["The spectrum is that of independent particles, without local fields or spin–orbit coupling. The free electrons' damping isn't calculated, but taken as 0.1 eV. The transitions between bands are smeared by 0.1 eV, and their lifetimes, which would smooth peaks and dips, are left out.", "A reflectance is a flat surface's at normal incidence, and the colour is that of its mirror reflection in daylight. They and ε are means over polarisations. The film is free-standing and has that mean ε, and the sunlight is AM1.5G. The sphere is far smaller than the wavelength, and a value for a range is a mean over photon energy.", "The lowest plasmon is taken as the first energy at which ε₁ rises through zero with an ε₂ under 2, or under 5 if that zero is sharp. The strongest peak of energy loss can lie far higher. Over 8 eV ε₁ often grazes zero, so the plasmon can be many eV wide, and another zero could have counted. Its energy hasn't been tested against measurement."], "values": {"unscreened_plasma_energy_of_free_electrons_eV": 4.45, "least_unscreened_plasma_energy_over_polarisations_eV": 3.22, "polarisation_of_plasmon_and_onset": "across c", "lowest_plasmon_eV": 12.59, "interband_onset_eV": null, "reflectance_percent": {"450 nm": 41, "550 nm": 47, "633 nm": 59, "650 nm": 60}, "permittivity_at_633_nm": {"ε1": -6.1, "ε2": 9.8}, "interband_ε2": {"0.5 eV": 78, "0.75 eV": 51, "1 eV": 28, "1.25 eV": 19, "1.5 eV": 16, "2 eV": 9.1, "3 eV": 6.9, "5 eV": 5.8}, "plasmonic_quality_−ε1/ε2_at_633_nm": 0.63, "colour_CIELAB": {"L*": 75, "a*": 6, "b*": 9, "C*": 11}, "sunlight_absorbed_by_an_opaque_piece_percent": 39, "daylight_through_a_10_nm_film_percent": 44, "width_of_hyperbolic_range_eV": 0.0, "absorption_of_a_small_sphere_in_water_um2_per_um3": {"400 to 700 nm": 29, "700 to 1350 nm": 6.1}, "mean_interband_ε2_from_800_to_2500_nm": 37}, "structure": {"origin_choice": 2, "cell": {"a": 4.483, "c": 10.31}, "sites": [["Sr", "2c", 0.25, 0.25, 0.2426], ["Ni", "2a", 0.75, 0.25, 0], ["Ni", "2c", 0.25, 0.25, 0.6279], ["Sn", "2b", 0.75, 0.25, 0.5], ["Sn", "2c", 0.25, 0.25, 0.8807]], "relaxed_in": "r²SCAN", "starting_structure": "a calculated one from the Open Quantum Materials Database"}, "ground_state": {"method": "r²SCAN", "program": "dft", "energy_above_hull_meV_per_atom": 22, "magnetic_order": "none"}, "notes_on_the_results": {"notes": ["The free electrons' plasma energy is 4.45 eV (4.9 across c and 3.2 along c). The plasmon is given for light polarised across c, where the crystal conducts best. That polarisation's ε₁ first rises through zero at 3.14 eV, but with an ε₂ of 6.9 that is too damped to count as a plasmon. The lowest zero that is sharp, or has little loss, is the plasmon at 12.59 eV.", "Up to 8 eV, the mean ε₂ of the transitions between bands has local peaks of 10 at 4.1 eV and 6.6 at 6.1 eV. For light polarised across c, the ε₂ of the transitions between bands is already over 1 at 0.3 eV, the lowest energy that is looked at, so no onset is given. A clear window, in which it stays under 1 just above the plasmon, is looked for only where the plasmon lies under 5 eV.", "At 633 nm, depending on the polarisation, it reflects 57% across c and 62% along c, a contrast of 4 points by the unrounded values.", "Between 0.5 and 5 eV, a small sphere of it in water absorbs with its most prominent peak at 3.09 eV, where its cross-section for each volume is 37 μm² per μm³ and ε is −0.35 + 7.2i for the polarisation that absorbs most. By 5 eV that cross-section has risen further, to 80. The sphere's plasmon needs ε₁ near −3.5 and a small ε₂.", "From 5.26 eV to 6.07 eV, ε₁ is negative for one polarisation and positive for another, and that is the widest of several such stretches. But to count as hyperbolic it has to be larger in size than ε₂ in both, and no such range is 0.05 eV wide. Within that stretch it comes nearest at 5.91 eV, where ε is −0.55 + 6.5i across c and 0.57 + 6.4i along c."]}, "run_times": {"this_property": ["r²SCAN single point with independent-particle optics (10 atoms, 294 k-points, 147-point k-mesh for the optics, 168 bands, k·p interpolation between the k-points): 2.5 min on 4 vCPUs (AMD EPYC)."]}}